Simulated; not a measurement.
{"step": "RuCl2(CO)3* + B* → RuCl(CO)3* + BCl*", "covered_by": "B*, 38 in the cell, or 23.9 a nm²", "face": "Ru(0001)", "about": "Part of a network of reactions for the thermal atomic layer deposition of Ru on itself. The slab was cut from the crystal at rev-vdW-DF2's lattice (a = 2.711, c = 4.276 Å), and is 6.4 Å thick, with its lowest 50% of atoms held. In rev-vdW-DF2's tests of this slab with Cl, CO and an adatom, a finer k-mesh than the energies' moved an energy of adsorption by up to 0.01 eV (0.5%), a wider cell (where the site was the same) by 0.01 eV (0.6%), and more held layers by 0.07 eV (3.3%), where the percentages are of those energies' mean size.", "method": "Plane-wave PAW DFT in our DFT code. rev-vdW-DF2 made the structures and vibrations, from starts that learned potentials proposed, and r²SCAN+rVV10, optB88-vdW and RPBE are single points on those structures. optB88-vdW is close kin to rev-vdW-DF2, so their agreement shows little. RPBE has no dispersion, so it binds large fragments too weakly, to the slab and to each other. A star marks what is adsorbed. Energies are electronic, with no zero-point energy unless they say so. PET-MAD ran with D3 dispersion. The slab is Ru100, with its lowest 50 atoms held, in a cell of 1.59 nm² by 27.5 Å, with a dipole correction. Its k-mesh is 2×2 shifted for structures and 3×3 shifted for energies, which are extrapolated from a Gaussian smearing of 0.2 eV. Each energy had a search for lower electronic states. rev-vdW-DF2's also tested for a magnet, and the other methods have spin only where it found one. In a bond or a structure the slab's atoms are marked (s) and the layer's (l), and z is from the slab's highest atom under the layer alone. Atoms count as bonded within 1.22 times the sum of their covalent radii plus 0.1 Å, and hollows of different stacking aren't told apart. Wavenumbers are with the slab held still, so by the reduced mass the stretch of a bond to one of its atoms is too low, by up to about half where that atom is much the lighter. The layer is held still too, so the stretch of a heavy atom's bond to one of its light atoms can be several times too low. The layer serves as the surface. Its atoms stay near their places in the lowest arrangement found in which all touch the slab, and none of the slab's moves by over about 1.8 Å. Each energy is taken against that layer alone. Whatever the equation names is added to the whole layer. Whether such a layer would form, or last at a process's temperature, isn't tested here. Each reactant and product is at its lowest found, in a cell of its own with the whole layer.", "the_layer_alone_in_rev-vdW-DF2": {"copies_by_their_bonds": {"B to 2 Ru": 17, "B to 3 Ru": 17, "B to 1 Ru": 4}, "contacts_of_bonding_length_between_copies": {"B–B": 65}}, "search": "The learned potential PET-MAD began 18 scans and 40 guesses with the bonds half made, and refined the lowest. DFT tried 1 of its lowest paths, and a lower one may exist. Moves between sites are taken to be faster than the step.", "known_errors": ["Against 15 barriers of small molecules on Ru, Rh, Ir and NiAl, derived from measurements (three are those of functionals that match molecular beams, one of them RPBE), the mean absolute error was 0.41 eV (46% of the mean size) in rev-vdW-DF2, 0.50 (55%) in r²SCAN+rVV10, 0.35 (39%) in optB88-vdW and 0.16 (18%) in RPBE. On average rev-vdW-DF2 put the 7 from the gas 0.56 eV (77%) too low, the 5 splittings on the surface 0.29 eV (31%) too low and the 3 recombinations 0.28 eV (22%) too high. In rev-vdW-DF2, 29 differences between them of over 0.2 eV (0.87 on average) were 58% off, and 86% had the right sign. So rev-vdW-DF2 missed our pass mark (0.2 eV and 25%, with differences under 50% off and 85% right in sign). RPBE met it. Trends between faces are barely tested. No measured case had a halogen, a precursor or a large ligand, or was on Mo or a silicide.", "In all 26 whole reactions that were checked against tabulated enthalpies (of metal halides, carbonyls and RuO₄), all four methods put the way from the gaseous precursor to the film too far uphill, by a mean 1.6 to 1.9 eV a molecule (47% to 57% of the mean size). Their spread doesn't show this error, and how it's shared among the steps is unknown.", "That check is of clean faces. Among spectators only two values were checked, water's binding among O on Ru and CO's barrier to burning among O on Rh (with 0.44 of a layer, against the measured 0.5), and the mean absolute error was 0.18 eV (20% of the mean size) in rev-vdW-DF2, 0.33 (37%) in r²SCAN+rVV10, 0.18 (21%) in optB88-vdW and 0.27 (30%) in RPBE. These are too few for a pass.", "A lower arrangement may exist. A fragment that is no step's reactant has seldom had such a start.", "Of 161 random states and tops on covered faces, a search twice as long from another seed found one lower by over 0.1 eV for 29 (18%), by 1.12 eV at most, and only a higher one for 25. It found one for 1 of the 2 that had none.", "In 14 random cases with no spin in the narrower cells, VASP's r²SCAN+rVV10 gave the saddles' heights over their two ends within 0.008 eV of this program's on average (1.0% of their mean size), and 0.04 eV at worst."], "outcome": "The top is a saddle that was converged on DFT's forces, with a negative curvature along its mode. DFT relaxations from its two sides gave the structures before and after it. Those could stop at 0.05 eV/Å, so either may be a shelf and no true minimum.", "top_above_the_reactants_eV": {"covered": {"rev-vdW-DF2": 2.1, "r²SCAN+rVV10": 2.13, "optB88-vdW": 2.07, "RPBE": 2.3, "range": "0.23 eV, 11% of their mean size (0.06 eV without RPBE)"}, "clean": {"rev-vdW-DF2": 0.67, "r²SCAN+rVV10": 0.68, "optB88-vdW": 0.74, "RPBE": 0.81}}, "rise_of_the_top_from_the_clean_face_eV": {"rev-vdW-DF2": 3.25, "r²SCAN+rVV10": 3.76, "optB88-vdW": 3.2, "RPBE": 2.47, "range": "1.29 eV, 41% of their mean size (0.56 eV without RPBE)", "signs": "agree"}, "rates": {"about": "By transition-state theory, at kT/h over the highest in free energy of the top and the two sides, with no tunnelling, diffusion or count of equivalent paths. Where two fragments meet, a constant is per site, and is to be multiplied by both coverages. The adsorbate's atoms vibrate harmonically on a rigid slab, with imaginary modes and those under 50 cm⁻¹ raised to that, which understates the entropy of what is loosely bound. They leave out the layer's own vibrations and the entropy of its arrangements. The products apart have no energy here, so no rise to them is counted.", "°C": [200, 300, 400], "forward": {"rev-vdW-DF2_zero_point_change_to_the_top_eV": -0.03, "rev-vdW-DF2_prefactor_over_the_top_at_300_°C_per_s": "9.8e+12", "log10_rate_constant_per_s": {"rev-vdW-DF2": [-9.1, -5.2, -2.5], "r²SCAN+rVV10": [-9.4, -5.5, -2.7], "optB88-vdW": [-8.8, -4.9, -2.2], "RPBE": [-11.3, -7.0, -4.0], "range": [2.5, 2.1, 1.8], "range_without_RPBE": [0.6, 0.6, 0.5]}}}, "in_rev-vdW-DF2": {"apart": {"RuCl2(CO)3*": "Ru to 1 B; Cl to 1 B (×2)", "B*": "B to 2 B and 3 Ru"}, "along_the_path": {"before": {"eV_against_the_top_on_the_structures_mesh": -0.66, "parting_Ru1–Cl8_Å": 2.54, "forming_Cl8–B10_Å": 3.47, "bonded": "Ru to 1 B; Cl to 1 B (×2); B to 5 B and 1 Ru"}, "top": {"eV_against_the_top_on_the_structures_mesh": 0.0, "parting_Ru1–Cl8_Å": 2.69, "forming_Cl8–B10_Å": 2.41, "bonded": "Ru to 2 B; Cl to 1 B; B to 5 B and 1 Ru"}, "after": {"eV_against_the_top_on_the_structures_mesh": -1.69, "parting_Ru1–Cl8_Å": 4.18, "forming_Cl8–B10_Å": 1.79, "bonded": "Ru to 3 B; Cl to 1 B; B to 5 B"}}, "at_the_top": {"bonds_to_the_slab_Å": {"Ru1–B(l)": [2.35, 2.61], "Cl9–B(l)": [1.93], "B10–B(l)": [1.67, 1.74, 1.77, 1.8, 1.82], "B10–Ru(s)": [2.56]}, "own_bonds_Å": {"Ru1–C2": 1.95, "C2–O3": 1.15, "Ru1–C4": 1.87, "C4–O5": 1.15, "Ru1–C6": 1.89, "C6–O7": 1.15, "Ru1–Cl8": 2.69, "Ru1–Cl9": 2.48}, "bader_charge_e": -0.35, "bader_charges_e": {"Ru1": 0.9, "C2": 1.02, "O3": -1.07, "C4": 1.0, "O5": -1.07, "C6": 1.01, "O7": -1.08, "Cl8": -0.51, "Cl9": -0.53, "B10": -0.01}, "work_function_eV": {"the_layer_alone": 5.3, "with_it": 4.96}, "wavenumbers_cm-1": "146i 42 48 64 71 78 83 98 107 108 121 136 166 253 275 375 390 413 422 441 455 499 511 541 583 589 747 2014 2029 2074", "structure_Å": "Ru1 0.00 0.00 4.04; C2 0.58 -0.10 5.90; O3 0.80 -0.25 7.02; C4 -1.55 -1.01 4.29; O5 -2.48 -1.62 4.58; C6 -0.96 1.60 4.34; O7 -1.58 2.53 4.57; Cl8 2.21 1.52 4.18; Cl9 1.20 -2.10 3.52; B10 3.01 2.30 2.05; B(l) -1.11 -0.40 2.02; B(l) 0.29 0.47 1.49; B(l) 0.44 -2.93 1.95; Ru(s) 2.97 2.09 -0.50; B(l) 1.79 1.23 1.27; B(l) 4.31 2.92 1.01; B(l) 4.03 1.22 1.28; B(l) 1.64 2.97 1.23; B(l) 3.09 4.02 1.47"}}, "notes": ["The equation's B* is a further atom on the whole layer, which is often bound more weakly than the layer's own, and its coverage isn't the layer's. Handing the same piece to the layer's own atoms is another step, the plain splitting.", "Some of the clean face's values are from a cell of another width."], "doubts": ["Some of these results are doubtful; see the notes after them."], "notes_on_the_results": {"doubts": ["In rev-vdW-DF2 1 of 4 starts of RuCl2(CO)3* didn't stay as they were. The lowest of those became RuCl(CO)3* + Cl*, 0.01 eV below the given state, which may be short-lived.", "In rev-vdW-DF2 1 of 5 starts of RuCl2(CO)3* on the clean face didn't stay as they were. The lowest of those became RuCl(CO)3* + Cl*, 0.22 eV below the given state, which may be short-lived.", "On PET-MAD 61 of 112 starts of RuCl2(CO)3* on the clean face broke up, so it may split as it lands. Its state is only the lowest that stayed whole.", "The top moves an atom of the slab or the layer by 0.83 Å, so it doesn't simply lie on the face as that was cut."]}, "run_times": ["a search for a fragment's layers with the learned potential PET-MAD (138 atoms): 4,874 s on 16 vCPUs (Intel Xeon).", "anneals by molecular dynamics, and relaxations with a learned potential, and not DFT (138 atoms): 39 s on one shared H100.", "relaxations with a learned potential, and not DFT (138 atoms): 2 s on one shared H100.", "rev-vdW-DF2 relaxation of a slab in our DFT code, 5 runs (138 atoms): 167 to 527 s each on 16 vCPUs (AMD EPYC, Intel Xeon).", "rev-vdW-DF2 single point on a slab in our DFT code, with a search for lower electronic states, 3 runs (138 atoms): 90 to 1,057 s each on 16 vCPUs (AMD EPYC).", "a search for a fragment's poses with the learned potential PET-MAD (147 atoms): 1,848 s on 16 vCPUs (AMD EPYC).", "a search for a step's saddles with the learned potential PET-MAD (148 atoms): 5,613 s on 16 vCPUs (Intel Xeon).", "rev-vdW-DF2 search for a saddle and its ends in our DFT code, with the learned potential PET-MAD choosing the steps (148 atoms): 1,581 s on 16 vCPUs (AMD EPYC).", "r²SCAN+rVV10 single point on a slab in our DFT code, with a search for lower electronic states, 2 runs (138 to 148 atoms): 696 to 1,329 s each on 16 vCPUs (Intel Xeon).", "optB88-vdW single point on a slab in our DFT code, with a search for lower electronic states, 2 runs (138 to 148 atoms): 143 to 162 s each on 16 vCPUs (AMD EPYC).", "RPBE single point on a slab in our DFT code, with a search for lower electronic states, 2 runs (138 to 148 atoms): 101 to 377 s each on 16 vCPUs (AMD EPYC, Intel Xeon).", "a run of our DFT code that needed more memory (148 atoms): 481 s on 16 vCPUs (Intel Xeon).", "rev-vdW-DF2 single point on a slab in our DFT code, with a search for lower electronic states (148 atoms): 547 s on 32 vCPUs (AMD EPYC).", "rev-vdW-DF2 force constants of an adsorbate by finite differences in our DFT code, 2 runs (148 atoms): 937 to 2,765 s each on 16 vCPUs (AMD EPYC, Intel Xeon)."]}